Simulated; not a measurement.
{"material": "amorphous Ti₀.₉B₀.₁O₁.₄₂N₀.₃₅ on GaN", "family": "amorphous insulators on GaN and silicon carbide", "design": {"channel": "GaN", "host": "Ti", "guest": "B", "share": 0.1, "nitrogen": 0.2}, "what": "one periodic stack of amorphous Ti₀.₉B₀.₁O₁.₄₂N₀.₃₅ and GaN(0001), with two interfaces", "formula": "Ga120Ti37B4H18N136O65", "method": "Quenched from the melt with the learned potential PET-MAD, and partly relaxed in r²SCAN with the channel's inner planes held. The barriers use this stack's line-up, HSE06 edges for the channel, and dielectric-dependent PBE0 edges for the vibrating glass. The channel is two mirrored halves, whose backs are capped with hydrogen and face each other across a gap.", "check_against_measurements": {"summary": "Barriers for holes were compared with 18 photoemission values from three groups, mostly of simple oxides on GaN. A change of insulator within one group's values was 0.63 eV off, against 1.03 eV for predicting no change, but among the metal oxides alone it was hardly better than predicting no change. Barriers for electrons failed the same check (1.6 eV off, no better than no change), and oxynitrides, the interface's own dipole and the other properties are unchecked.", "properties": {"barrier for holes": {"bar": "missed, with an error in a change of 0.63 eV, where 0.5 was allowed and predicting no change gives 1.03", "least_change_taken_as_resolved": "0.65 eV"}}, "failed": {"barrier for electrons": "an error in a change of 1.63 eV, against a bar of 0.50 and 1.60 for predicting no change"}}, "known_limit": "Against 12 measured cases on GaN and SiC, ten of this method's conduction edges were within about 0.8 eV, as often high as low. MgO's was about 3 eV too low, and that of an oxide of Al and Ti 1.5 eV too high. So a change in the barrier for electrons between insulators was no better than predicting none.", "caveats": ["By our own rule, a cell is partly crystallised if its cations' strongest Bragg peak is over half a perfect crystal's. Glassy ones have 0.15 to 0.4 of it, and some lie between.", "The hybrid's gaps of these glasses can miss those of real films by about 2 eV either way. Silica's is 9.9 eV against a measured 8.9 (Afanas'ev and Stesmans, 2000), and MgO's barriers on GaN are 2.3 eV for holes and 0.1 for electrons, against a measured 1.2 and 2.8 (Supardan and colleagues, 2019)."], "against_photoemission": "This very pair wasn't compared. In the check's TiO₂ on GaN, the insulator's conduction edge over the channel's valence edge is 0.53 eV above one group's measured value, and the barrier for holes is 0.34 eV above one group's measured value. Nitrogen moves the valence edge, and this design may miss by another amount.", "quench_ps": 13.8, "partly_crystallised": false, "strongest_bragg_peak_of_the_cations": 0.254, "barriers_ev": {"electrons": 0.264, "holes": 0.098}, "r2scan_gap_at_one_k_point_ev": 1.797, "largest_force_left_ev_angstrom": 0.668, "structure_from_learned_potential": {"lattice_angstrom": [[9.567, 5.524, 0.0], [-9.567, 5.524, 0.0], [0.0, 0.0, 45.661]], "sites_fractional": [["Ga", 0.0032, 0.5087, 0.612], ["Ga", 0.1712, 0.845, 0.6135], ["Ga", 0.9995, 0.0054, 0.6075], ["Ga", 0.168, 0.3432, 0.6147], ["Ga", 0.3326, 0.6767, 0.6167], ["Ga", 0.3354, 0.1714, 0.6129], ["Ga", 0.4991, 0.5056, 0.6173], ["Ga", 0.6624, 0.8341, 0.6155], ["Ga", 0.5065, 0.0092, 0.6158], ["Ga", 0.6667, 0.3387, 0.6125], ["Ga", 0.8326, 0.6743, 0.6138], ["Ga", 0.8362, 0.1784, 0.6174], ["N", 0.1692, 0.6767, 0.5995], ["N", 0.3395, 0.0076, 0.6], ["N", 0.1663, 0.1738, 0.6003], ["N", 0.3357, 0.5094, 0.6018], ["N", 0.5004, 0.839, 0.6005], ["N", 0.4995, 0.3418, 0.6004], ["N", 0.6632, 0.6693, 0.6005], ["N", 0.8309, 0.0051, 0.6025], ["N", 0.6712, 0.1732, 0.5996], ["N", 0.8347, 0.5088, 0.6005], ["N", 0.0003, 0.8392, 0.5993], ["N", 0.0017, 0.3391, 0.5999], ["Ga", 0.1681, 0.6679, 0.5574], ["Ga", 0.3351, 0.0007, 0.5576], ["Ga", 0.1681, 0.1693, 0.5568], ["Ga", 0.3346, 0.5023, 0.5586], ["Ga", 0.4993, 0.8337, 0.5582], ["Ga", 0.5004, 0.3356, 0.5577], ["Ga", 0.6651, 0.6664, 0.558], ["Ga", 0.8305, 0.0006, 0.5577], ["Ga", 0.6671, 0.1667, 0.5577], ["Ga", 0.8336, 0.5009, 0.5574], ["Ga", 0.0001, 0.8323, 0.5565], ["Ga", 0.9998, 0.3333, 0.5576], ["N", 0.0, 0.5, 0.5436], ["N", 0.1667, 0.8333, 0.5436], ["N", 0.0, 0.0, 0.5436], ["N", 0.1667, 0.3333, 0.5436], ["N", 0.3333, 0.6667, 0.5436], ["N", 0.3333, 0.1667, 0.5436], ["N", 0.5, 0.5, 0.5436], ["N", 0.6667, 0.8333, 0.5436], ["N", 0.5, 0.0, 0.5436], ["N", 0.6667, 0.3333, 0.5436], ["N", 0.8333, 0.6667, 0.5436], ["N", 0.8333, 0.1667, 0.5436], ["Ga", 0.0, 0.5, 0.5007], ["Ga", 0.1667, 0.8333, 0.5007], ["Ga", 0.0, 0.0, 0.5007], ["Ga", 0.1667, 0.3333, 0.5007], ["Ga", 0.3333, 0.6667, 0.5007], ["Ga", 0.3333, 0.1667, 0.5007], ["Ga", 0.5, 0.5, 0.5007], ["Ga", 0.6667, 0.8333, 0.5007], ["Ga", 0.5, 0.0, 0.5007], ["Ga", 0.6667, 0.3333, 0.5007], ["Ga", 0.8333, 0.6667, 0.5007], ["Ga", 0.8333, 0.1667, 0.5007], ["N", 0.1667, 0.6667, 0.4867], ["N", 0.3333, 1.0, 0.4867], ["N", 0.1667, 0.1667, 0.4867], ["N", 0.3333, 0.5, 0.4867], ["N", 0.5, 0.8333, 0.4867], ["N", 0.5, 0.3333, 0.4867], ["N", 0.6667, 0.6667, 0.4867], ["N", 0.8333, 1.0, 0.4867], ["N", 0.6667, 0.1667, 0.4867], ["N", 0.8333, 0.5, 0.4867], ["N", 0.0, 0.8333, 0.4867], ["N", 1.0, 0.3333, 0.4867], ["Ga", 0.1667, 0.6667, 0.4438], ["Ga", 0.3333, 1.0, 0.4438], ["Ga", 0.1667, 0.1667, 0.4438], ["Ga", 0.3333, 0.5, 0.4438], ["Ga", 0.5, 0.8333, 0.4438], ["Ga", 0.5, 0.3333, 0.4438], ["Ga", 0.6667, 0.6667, 0.4438], ["Ga", 0.8333, 1.0, 0.4438], ["Ga", 0.6667, 0.1667, 0.4438], ["Ga", 0.8333, 0.5, 0.4438], ["Ga", 0.0, 0.8333, 0.4438], ["Ga", 1.0, 0.3333, 0.4438], ["N", 0.0, 0.5, 0.4298], ["N", 0.1667, 0.8333, 0.4298], ["N", 0.0, 0.0, 0.4298], ["N", 0.1667, 0.3333, 0.4298], ["N", 0.3333, 0.6667, 0.4298], ["N", 0.3333, 0.1667, 0.4298], ["N", 0.5, 0.5, 0.4298], ["N", 0.6667, 0.8333, 0.4298], ["N", 0.5, 0.0, 0.4298], ["N", 0.6667, 0.3333, 0.4298], ["N", 0.8333, 0.6667, 0.4298], ["N", 0.8333, 0.1667, 0.4298], ["Ga", 0.0, 0.5, 0.387], ["Ga", 0.1667, 0.8333, 0.387], ["Ga", 0.0, 0.0, 0.387], ["Ga", 0.1667, 0.3333, 0.387], ["Ga", 0.3333, 0.6667, 0.387], ["Ga", 0.3333, 0.1667, 0.387], ["Ga", 0.5, 0.5, 0.387], ["Ga", 0.6667, 0.8333, 0.387], ["Ga", 0.5, 0.0, 0.387], ["Ga", 0.6667, 0.3333, 0.387], ["Ga", 0.8333, 0.6667, 0.387], ["Ga", 0.8333, 0.1667, 0.387], ["N", 0.1667, 0.6667, 0.3729], ["N", 0.3333, 1.0, 0.3729], ["N", 0.1667, 0.1667, 0.3729], ["N", 0.3333, 0.5, 0.3729], ["N", 0.5, 0.8333, 0.3729], ["N", 0.5, 0.3333, 0.3729], ["N", 0.6667, 0.6667, 0.3729], ["N", 0.8333, 1.0, 0.3729], ["N", 0.6667, 0.1667, 0.3729], ["N", 0.8333, 0.5, 0.3729], ["N", 0.0, 0.8333, 0.3729], ["N", 1.0, 0.3333, 0.3729], ["H", 0.3333, 1.0, 0.3506], ["H", 0.1667, 0.1667, 0.3506], ["H", 0.3333, 0.5, 0.3506], ["H", 0.5, 0.8333, 0.3506], ["H", 0.6667, 0.6667, 0.3506], ["H", 0.6667, 0.1667, 0.3506], ["H", 0.8333, 0.5, 0.3506], ["H", 0.0, 0.8333, 0.3506], ["H", 1.0, 0.3333, 0.3506], ["Ga", 0.0029, 0.5016, 0.0039], ["Ga", 0.1686, 0.8342, 0.9981], ["Ga", 0.9965, 0.9939, 0.0006], ["Ga", 0.166, 0.335, 0.0014], ["Ga", 0.3358, 0.6692, 0.0004], ["Ga", 0.3295, 0.1685, 0.9993], ["Ga", 0.4992, 0.503, 0.9981], ["Ga", 0.6649, 0.8331, 0.0024], ["Ga", 0.4998, 0.999, 0.9976], ["Ga", 0.6658, 0.3312, 0.0001], ["Ga", 0.8322, 0.6653, 0.0023], ["Ga", 0.8317, 0.1669, 0.0004], ["N", 0.1695, 0.6715, 0.0147], ["N", 0.3351, 0.0036, 0.0125], ["N", 0.162, 0.1646, 0.0139], ["N", 0.3342, 0.502, 0.0148], ["N", 0.4987, 0.8366, 0.0146], ["N", 0.4986, 0.3341, 0.0124], ["N", 0.6653, 0.6648, 0.0147], ["N", 0.8343, 0.0004, 0.0139], ["N", 0.6624, 0.1641, 0.0139], ["N", 0.8315, 0.4972, 0.015], ["N", 0.0022, 0.831, 0.0144], ["N", 0.9981, 0.3313, 0.015], ["Ga", 0.168, 0.6685, 0.0572], ["Ga", 0.3341, 0.0005, 0.056], ["Ga", 0.1662, 0.1663, 0.0569], ["Ga", 0.3342, 0.5008, 0.0569], ["Ga", 0.4994, 0.8343, 0.057], ["Ga", 0.4998, 0.3337, 0.0561], ["Ga", 0.6658, 0.6656, 0.0572], ["Ga", 0.8339, 0.0003, 0.057], ["Ga", 0.6654, 0.1657, 0.0566], ["Ga", 0.8326, 0.4993, 0.0575], ["Ga", 0.0011, 0.8331, 0.057], ["Ga", 0.9997, 0.3324, 0.0575], ["N", 0.0, 0.5, 0.0709], ["N", 0.1667, 0.8333, 0.0709], ["N", 0.0, 0.0, 0.0709], ["N", 0.1667, 0.3333, 0.0709], ["N", 0.3333, 0.6667, 0.0709], ["N", 0.3333, 0.1667, 0.0709], ["N", 0.5, 0.5, 0.0709], ["N", 0.6667, 0.8333, 0.0709], ["N", 0.5, 0.0, 0.0709], ["N", 0.6667, 0.3333, 0.0709], ["N", 0.8333, 0.6667, 0.0709], ["N", 0.8333, 0.1667, 0.0709], ["Ga", 0.0, 0.5, 0.1138], ["Ga", 0.1667, 0.8333, 0.1138], ["Ga", 0.0, 0.0, 0.1138], ["Ga", 0.1667, 0.3333, 0.1138], ["Ga", 0.3333, 0.6667, 0.1138], ["Ga", 0.3333, 0.1667, 0.1138], ["Ga", 0.5, 0.5, 0.1138], ["Ga", 0.6667, 0.8333, 0.1138], ["Ga", 0.5, 0.0, 0.1138], ["Ga", 0.6667, 0.3333, 0.1138], ["Ga", 0.8333, 0.6667, 0.1138], ["Ga", 0.8333, 0.1667, 0.1138], ["N", 0.1667, 0.6667, 0.1278], ["N", 0.3333, 1.0, 0.1278], ["N", 0.1667, 0.1667, 0.1278], ["N", 0.3333, 0.5, 0.1278], ["N", 0.5, 0.8333, 0.1278], ["N", 0.5, 0.3333, 0.1278], ["N", 0.6667, 0.6667, 0.1278], ["N", 0.8333, 1.0, 0.1278], ["N", 0.6667, 0.1667, 0.1278], ["N", 0.8333, 0.5, 0.1278], ["N", 0.0, 0.8333, 0.1278], ["N", 1.0, 0.3333, 0.1278], ["Ga", 0.1667, 0.6667, 0.1706], ["Ga", 0.3333, 1.0, 0.1706], ["Ga", 0.1667, 0.1667, 0.1706], ["Ga", 0.3333, 0.5, 0.1706], ["Ga", 0.5, 0.8333, 0.1706], ["Ga", 0.5, 0.3333, 0.1706], ["Ga", 0.6667, 0.6667, 0.1706], ["Ga", 0.8333, 1.0, 0.1706], ["Ga", 0.6667, 0.1667, 0.1706], ["Ga", 0.8333, 0.5, 0.1706], ["Ga", 0.0, 0.8333, 0.1706], ["Ga", 1.0, 0.3333, 0.1706], ["N", 0.0, 0.5, 0.1847], ["N", 0.1667, 0.8333, 0.1847], ["N", 0.0, 0.0, 0.1847], ["N", 0.1667, 0.3333, 0.1847], ["N", 0.3333, 0.6667, 0.1847], ["N", 0.3333, 0.1667, 0.1847], ["N", 0.5, 0.5, 0.1847], ["N", 0.6667, 0.8333, 0.1847], ["N", 0.5, 0.0, 0.1847], ["N", 0.6667, 0.3333, 0.1847], ["N", 0.8333, 0.6667, 0.1847], ["N", 0.8333, 0.1667, 0.1847], ["Ga", 0.0, 0.5, 0.2275], ["Ga", 0.1667, 0.8333, 0.2275], ["Ga", 0.0, 0.0, 0.2275], ["Ga", 0.1667, 0.3333, 0.2275], ["Ga", 0.3333, 0.6667, 0.2275], ["Ga", 0.3333, 0.1667, 0.2275], ["Ga", 0.5, 0.5, 0.2275], ["Ga", 0.6667, 0.8333, 0.2275], ["Ga", 0.5, 0.0, 0.2275], ["Ga", 0.6667, 0.3333, 0.2275], ["Ga", 0.8333, 0.6667, 0.2275], ["Ga", 0.8333, 0.1667, 0.2275], ["N", 0.1667, 0.6667, 0.2415], ["N", 0.3333, 1.0, 0.2415], ["N", 0.1667, 0.1667, 0.2415], ["N", 0.3333, 0.5, 0.2415], ["N", 0.5, 0.8333, 0.2415], ["N", 0.5, 0.3333, 0.2415], ["N", 0.6667, 0.6667, 0.2415], ["N", 0.8333, 1.0, 0.2415], ["N", 0.6667, 0.1667, 0.2415], ["N", 0.8333, 0.5, 0.2415], ["N", 0.0, 0.8333, 0.2415], ["N", 1.0, 0.3333, 0.2415], ["H", 0.3333, 1.0, 0.2639], ["H", 0.1667, 0.1667, 0.2639], ["H", 0.3333, 0.5, 0.2639], ["H", 0.5, 0.8333, 0.2639], ["H", 0.6667, 0.6667, 0.2639], ["H", 0.6667, 0.1667, 0.2639], ["H", 0.8333, 0.5, 0.2639], ["H", 0.0, 0.8333, 0.2639], ["H", 1.0, 0.3333, 0.2639], ["N", 0.1493, 0.8446, 0.6537], ["Ti", 0.5098, 0.8577, 0.6738], ["O", 0.3215, 0.9051, 0.8983], ["O", 0.8857, 0.392, 0.9151], ["O", 0.0636, 0.8015, 0.7017], ["O", 0.2889, 0.1059, 0.8725], ["O", 0.8912, 0.5405, 0.7482], ["O", 0.1956, 0.8119, 0.7768], ["O", 0.7108, 0.6602, 0.8442], ["O", 0.7797, 0.9678, 0.7456], ["O", 0.7294, 0.5524, 0.7], ["N", 0.7313, 0.7562, 0.913], ["O", 0.6332, 0.4485, 0.8013], ["Ti", 0.336, 0.3585, 0.9373], ["O", 0.1412, 0.3936, 0.7065], ["Ti", 0.2168, 0.2438, 0.8054], ["O", 0.8084, 0.2615, 0.8535], ["O", 0.6329, 0.8094, 0.6562], ["Ti", 0.235, 0.6848, 0.7984], ["O", 0.8317, 0.3484, 0.7002], ["O", 0.3835, 0.4692, 0.857], ["Ti", 0.1892, 0.5233, 0.9419], ["O", 0.2997, 0.8107, 0.8313], ["O", 0.6947, 0.3368, 0.9592], ["Ti", 0.0943, 0.9083, 0.7991], ["Ti", 0.5473, 0.4975, 0.8381], ["Ti", 0.8507, 0.8457, 0.7612], ["O", 0.1165, 0.2853, 0.7792], ["O", 0.4989, 0.5211, 0.6596], ["N", 0.7161, 0.0439, 0.9046], ["O", 0.9115, 0.6291, 0.9127], ["Ti", 0.475, 0.2326, 0.8824], ["Ti", 0.0859, 0.0507, 0.8704], ["O", 0.39, 0.5767, 0.7103], ["B", 0.5103, 0.3868, 0.7855], ["O", 0.8898, 0.963, 0.8628], ["O", 0.0817, 0.4323, 0.8711], ["Ti", 0.2295, 0.576, 0.7229], ["O", 0.1709, 0.6445, 0.9143], ["Ti", 0.3165, 0.4224, 0.685], ["N", 0.0923, 0.8958, 0.8446], ["Ti", 0.2094, 0.3684, 0.875], ["O", 0.8667, 0.2502, 0.7561], ["Ti", 0.1592, 0.0024, 0.9404], ["O", 0.868, 0.1488, 0.8072], ["O", 0.1633, 0.5479, 0.7605], ["Ti", 0.0184, 0.3745, 0.777], ["Ti", 0.8864, 0.7732, 0.9286], ["N", 0.4803, 0.5045, 0.9566], ["Ti", 0.673, 0.2064, 0.6746], ["N", 0.9428, 0.6903, 0.8059], ["Ti", 0.6592, 0.1148, 0.8696], ["O", 0.1345, 0.0304, 0.683], ["O", 0.8057, 0.1586, 0.9609], ["Ti", 0.7441, 0.0844, 0.775], ["O", 0.014, 0.51, 0.9631], ["O", 0.1199, 0.4976, 0.8139], ["O", 0.1447, 0.2053, 0.8978], ["O", 0.4114, 0.7463, 0.7934], ["B", 0.1106, 0.8972, 0.678], ["O", 0.5986, 0.1936, 0.9022], ["O", 0.2777, 0.7706, 0.7154], ["O", 0.603, 0.9168, 0.71], ["Ti", 0.5112, 0.9197, 0.8175], ["Ti", 0.3234, 0.8303, 0.9336], ["O", 0.0267, 0.879, 0.7544], ["Ti", 0.8728, 0.5242, 0.71], ["O", 0.5804, 0.0618, 0.7895], ["O", 0.5077, 0.7736, 0.9064], ["N", 0.8564, 0.2186, 0.6579], ["O", 0.5742, 0.3747, 0.8575], ["O", 0.1775, 0.3605, 0.9613], ["Ti", 0.912, 0.7154, 0.8436], ["N", 0.3315, 0.6782, 0.9585], ["O", 0.6597, 0.3271, 0.6522], ["Ti", 0.2989, 0.9424, 0.8593], ["O", 0.7476, 0.6686, 0.7667], ["Ti", 0.8525, 0.4876, 0.9445], ["O", 0.1372, 0.2139, 0.8434], ["O", 0.5589, 0.2035, 0.7072], ["N", 0.5452, 0.0222, 0.6567], ["O", 0.8156, 0.7101, 0.6527], ["Ti", 0.9461, 0.4227, 0.8363], ["B", 0.2574, 0.1558, 0.677], ["Ti", 0.0078, 0.5383, 0.8925], ["O", 0.3278, 0.1837, 0.652], ["O", 0.2828, 0.4691, 0.9128], ["N", 0.9436, 0.5676, 0.8566], ["O", 0.4359, 0.3211, 0.9099], ["Ti", 0.8164, 0.5484, 0.7836], ["O", 0.4095, 0.3945, 0.8026], ["Ti", 0.6829, 0.8793, 0.8878], ["O", 0.7399, 0.7986, 0.711], ["Ti", 0.5565, 0.6907, 0.9362], ["O", 0.6448, 0.8172, 0.9631], ["N", 0.6423, 0.94, 0.8499], ["Ti", 0.6739, 0.1308, 0.9351], ["Ti", 0.9972, 0.3717, 0.6768], ["O", 0.0623, 0.5615, 0.7033], ["O", 0.2892, 0.1749, 0.9582], ["O", 0.6757, 0.9037, 0.7971], ["Ti", 0.8131, 0.9821, 0.8254], ["O", 0.9969, 0.9505, 0.9601], ["N", 0.2019, 0.87, 0.956], ["Ti", 0.1827, 0.8582, 0.7371], ["O", 0.8346, 0.6465, 0.9619], ["O", 0.8729, 0.4117, 0.7991], ["B", 0.7041, 0.8942, 0.7205], ["O", 0.5027, 0.9944, 0.9547], ["Ti", 0.1693, 0.7063, 0.6738], ["Ti", 0.6811, 0.6631, 0.6784], ["O", 0.1736, 0.3645, 0.6552], ["N", 0.4858, 0.0626, 0.8493], ["O", 0.9179, 0.9216, 0.7999], ["N", 0.2256, 0.0918, 0.7971], ["N", 0.3195, 0.2656, 0.6999], ["O", 0.4942, 0.3333, 0.7587], ["N", 0.3276, 0.7125, 0.658], ["Ti", 0.4296, 0.2198, 0.7257], ["O", 0.0491, 0.925, 0.9068], ["O", 0.3059, 0.034, 0.7344], ["O", 0.0282, 0.5275, 0.6524]]}, "structure_after_r2scan": {"lattice_angstrom": [[9.567, 5.524, 0.0], [-9.567, 5.524, 0.0], [0.0, 0.0, 45.661]], "sites_fractional": [["Ga", 0.0033, 0.5035, 0.6129], ["Ga", 0.169, 0.8388, 0.6161], ["Ga", 0.0036, 0.0047, 0.6084], ["Ga", 0.1678, 0.3388, 0.614], ["Ga", 0.3336, 0.6728, 0.6165], ["Ga", 0.3306, 0.1655, 0.6135], ["Ga", 0.4983, 0.5009, 0.6166], ["Ga", 0.6628, 0.8288, 0.6147], ["Ga", 0.5069, 0.0037, 0.6161], ["Ga", 0.6659, 0.3326, 0.6131], ["Ga", 0.8323, 0.6694, 0.6135], ["Ga", 0.8358, 0.1725, 0.617], ["N", 0.1685, 0.6724, 0.6001], ["N", 0.3374, 0.0017, 0.6011], ["N", 0.167, 0.1729, 0.5988], ["N", 0.3357, 0.5058, 0.6015], ["N", 0.5008, 0.835, 0.6002], ["N", 0.4971, 0.3345, 0.6012], ["N", 0.6633, 0.6639, 0.6], ["N", 0.8322, 0.0006, 0.6022], ["N", 0.6705, 0.1686, 0.5996], ["N", 0.8343, 0.5028, 0.6008], ["N", 0.0012, 0.8363, 0.6002], ["N", 0.0012, 0.3353, 0.5998], ["Ga", 0.1679, 0.6678, 0.5579], ["Ga", 0.3345, 0.9995, 0.5583], ["Ga", 0.1679, 0.169, 0.5564], ["Ga", 0.3344, 0.5019, 0.5584], ["Ga", 0.4992, 0.8334, 0.5581], ["Ga", 0.4996, 0.3342, 0.558], ["Ga", 0.6652, 0.6658, 0.5577], ["Ga", 0.8312, 0.0003, 0.5579], ["Ga", 0.6669, 0.166, 0.5577], ["Ga", 0.8336, 0.5001, 0.5577], ["Ga", 0.0007, 0.8324, 0.5571], ["Ga", 0.9998, 0.3331, 0.5576], ["N", 0.0, 0.5, 0.5436], ["N", 0.1667, 0.8333, 0.5436], ["N", 0.0, 0.0, 0.5436], ["N", 0.1667, 0.3333, 0.5436], ["N", 0.3333, 0.6667, 0.5436], ["N", 0.3333, 0.1667, 0.5436], ["N", 0.5, 0.5, 0.5436], ["N", 0.6667, 0.8333, 0.5436], ["N", 0.5, 0.0, 0.5436], ["N", 0.6667, 0.3333, 0.5436], ["N", 0.8333, 0.6667, 0.5436], ["N", 0.8333, 0.1667, 0.5436], ["Ga", 0.0, 0.5, 0.5007], ["Ga", 0.1667, 0.8333, 0.5007], ["Ga", 0.0, 0.0, 0.5007], ["Ga", 0.1667, 0.3333, 0.5007], ["Ga", 0.3333, 0.6667, 0.5007], ["Ga", 0.3333, 0.1667, 0.5007], ["Ga", 0.5, 0.5, 0.5007], ["Ga", 0.6667, 0.8333, 0.5007], ["Ga", 0.5, 0.0, 0.5007], ["Ga", 0.6667, 0.3333, 0.5007], ["Ga", 0.8333, 0.6667, 0.5007], ["Ga", 0.8333, 0.1667, 0.5007], ["N", 0.1667, 0.6667, 0.4867], ["N", 0.3333, 1.0, 0.4867], ["N", 0.1667, 0.1667, 0.4867], ["N", 0.3333, 0.5, 0.4867], ["N", 0.5, 0.8333, 0.4867], ["N", 0.5, 0.3333, 0.4867], ["N", 0.6667, 0.6667, 0.4867], ["N", 0.8333, 1.0, 0.4867], ["N", 0.6667, 0.1667, 0.4867], ["N", 0.8333, 0.5, 0.4867], ["N", 0.0, 0.8333, 0.4867], ["N", 1.0, 0.3333, 0.4867], ["Ga", 0.1667, 0.6667, 0.4438], ["Ga", 0.3333, 1.0, 0.4438], ["Ga", 0.1667, 0.1667, 0.4438], ["Ga", 0.3333, 0.5, 0.4438], ["Ga", 0.5, 0.8333, 0.4438], ["Ga", 0.5, 0.3333, 0.4438], ["Ga", 0.6667, 0.6667, 0.4438], ["Ga", 0.8333, 1.0, 0.4438], ["Ga", 0.6667, 0.1667, 0.4438], ["Ga", 0.8333, 0.5, 0.4438], ["Ga", 0.0, 0.8333, 0.4438], ["Ga", 1.0, 0.3333, 0.4438], ["N", 0.0, 0.5, 0.4298], ["N", 0.1667, 0.8333, 0.4298], ["N", 0.0, 0.0, 0.4298], ["N", 0.1667, 0.3333, 0.4298], ["N", 0.3333, 0.6667, 0.4298], ["N", 0.3333, 0.1667, 0.4298], ["N", 0.5, 0.5, 0.4298], ["N", 0.6667, 0.8333, 0.4298], ["N", 0.5, 0.0, 0.4298], ["N", 0.6667, 0.3333, 0.4298], ["N", 0.8333, 0.6667, 0.4298], ["N", 0.8333, 0.1667, 0.4298], ["Ga", 0.0, 0.5, 0.387], ["Ga", 0.1667, 0.8333, 0.387], ["Ga", 0.0, 0.0, 0.387], ["Ga", 0.1667, 0.3333, 0.387], ["Ga", 0.3333, 0.6667, 0.387], ["Ga", 0.3333, 0.1667, 0.387], ["Ga", 0.5, 0.5, 0.387], ["Ga", 0.6667, 0.8333, 0.387], ["Ga", 0.5, 0.0, 0.387], ["Ga", 0.6667, 0.3333, 0.387], ["Ga", 0.8333, 0.6667, 0.387], ["Ga", 0.8333, 0.1667, 0.387], ["N", 0.1667, 0.6667, 0.3729], ["N", 0.3333, 1.0, 0.3729], ["N", 0.1667, 0.1667, 0.3729], ["N", 0.3333, 0.5, 0.3729], ["N", 0.5, 0.8333, 0.3729], ["N", 0.5, 0.3333, 0.3729], ["N", 0.6667, 0.6667, 0.3729], ["N", 0.8333, 1.0, 0.3729], ["N", 0.6667, 0.1667, 0.3729], ["N", 0.8333, 0.5, 0.3729], ["N", 0.0, 0.8333, 0.3729], ["N", 1.0, 0.3333, 0.3729], ["H", 0.3333, 1.0, 0.3506], ["H", 0.1667, 0.1667, 0.3506], ["H", 0.3333, 0.5, 0.3506], ["H", 0.5, 0.8333, 0.3506], ["H", 0.6667, 0.6667, 0.3506], ["H", 0.6667, 0.1667, 0.3506], ["H", 0.8333, 0.5, 0.3506], ["H", 0.0, 0.8333, 0.3506], ["H", 1.0, 0.3333, 0.3506], ["Ga", 0.0037, 0.4998, 0.0029], ["Ga", 0.1703, 0.8381, 0.9973], ["Ga", 0.9986, 0.997, 0.0011], ["Ga", 0.1685, 0.3346, 0.0015], ["Ga", 0.3352, 0.6691, 0.9988], ["Ga", 0.3324, 0.168, 0.0001], ["Ga", 0.5019, 0.5032, 0.9985], ["Ga", 0.6661, 0.8328, 0.0008], ["Ga", 0.5041, 0.0016, 0.9984], ["Ga", 0.6675, 0.3319, 0.001], ["Ga", 0.837, 0.664, 0.0013], ["Ga", 0.8341, 0.1655, 0.0009], ["N", 0.1691, 0.6716, 0.0136], ["N", 0.3379, 0.0037, 0.0131], ["N", 0.1651, 0.1656, 0.0145], ["N", 0.3362, 0.504, 0.0143], ["N", 0.4995, 0.835, 0.014], ["N", 0.5005, 0.3346, 0.0132], ["N", 0.6702, 0.6661, 0.0138], ["N", 0.8338, 0.998, 0.0143], ["N", 0.6663, 0.1651, 0.0143], ["N", 0.8347, 0.4972, 0.0153], ["N", 0.0034, 0.8323, 0.014], ["N", 0.0006, 0.3308, 0.015], ["Ga", 0.168, 0.6686, 0.0565], ["Ga", 0.3342, 0.0003, 0.0561], ["Ga", 0.1665, 0.1666, 0.057], ["Ga", 0.3343, 0.5014, 0.0567], ["Ga", 0.4993, 0.8336, 0.0566], ["Ga", 0.4999, 0.3338, 0.0564], ["Ga", 0.6668, 0.6662, 0.0566], ["Ga", 0.8334, 0.9995, 0.057], ["Ga", 0.6658, 0.1658, 0.0568], ["Ga", 0.8333, 0.4995, 0.0575], ["Ga", 0.0012, 0.833, 0.0567], ["Ga", 1.0, 0.3325, 0.0574], ["N", 0.0, 0.5, 0.0709], ["N", 0.1667, 0.8333, 0.0709], ["N", 0.0, 0.0, 0.0709], ["N", 0.1667, 0.3333, 0.0709], ["N", 0.3333, 0.6667, 0.0709], ["N", 0.3333, 0.1667, 0.0709], ["N", 0.5, 0.5, 0.0709], ["N", 0.6667, 0.8333, 0.0709], ["N", 0.5, 0.0, 0.0709], ["N", 0.6667, 0.3333, 0.0709], ["N", 0.8333, 0.6667, 0.0709], ["N", 0.8333, 0.1667, 0.0709], ["Ga", 0.0, 0.5, 0.1138], ["Ga", 0.1667, 0.8333, 0.1138], ["Ga", 0.0, 0.0, 0.1138], ["Ga", 0.1667, 0.3333, 0.1138], ["Ga", 0.3333, 0.6667, 0.1138], ["Ga", 0.3333, 0.1667, 0.1138], ["Ga", 0.5, 0.5, 0.1138], ["Ga", 0.6667, 0.8333, 0.1138], ["Ga", 0.5, 0.0, 0.1138], ["Ga", 0.6667, 0.3333, 0.1138], ["Ga", 0.8333, 0.6667, 0.1138], ["Ga", 0.8333, 0.1667, 0.1138], ["N", 0.1667, 0.6667, 0.1278], ["N", 0.3333, 1.0, 0.1278], ["N", 0.1667, 0.1667, 0.1278], ["N", 0.3333, 0.5, 0.1278], ["N", 0.5, 0.8333, 0.1278], ["N", 0.5, 0.3333, 0.1278], ["N", 0.6667, 0.6667, 0.1278], ["N", 0.8333, 1.0, 0.1278], ["N", 0.6667, 0.1667, 0.1278], ["N", 0.8333, 0.5, 0.1278], ["N", 0.0, 0.8333, 0.1278], ["N", 1.0, 0.3333, 0.1278], ["Ga", 0.1667, 0.6667, 0.1706], ["Ga", 0.3333, 1.0, 0.1706], ["Ga", 0.1667, 0.1667, 0.1706], ["Ga", 0.3333, 0.5, 0.1706], ["Ga", 0.5, 0.8333, 0.1706], ["Ga", 0.5, 0.3333, 0.1706], ["Ga", 0.6667, 0.6667, 0.1706], ["Ga", 0.8333, 1.0, 0.1706], ["Ga", 0.6667, 0.1667, 0.1706], ["Ga", 0.8333, 0.5, 0.1706], ["Ga", 0.0, 0.8333, 0.1706], ["Ga", 1.0, 0.3333, 0.1706], ["N", 0.0, 0.5, 0.1847], ["N", 0.1667, 0.8333, 0.1847], ["N", 0.0, 0.0, 0.1847], ["N", 0.1667, 0.3333, 0.1847], ["N", 0.3333, 0.6667, 0.1847], ["N", 0.3333, 0.1667, 0.1847], ["N", 0.5, 0.5, 0.1847], ["N", 0.6667, 0.8333, 0.1847], ["N", 0.5, 0.0, 0.1847], ["N", 0.6667, 0.3333, 0.1847], ["N", 0.8333, 0.6667, 0.1847], ["N", 0.8333, 0.1667, 0.1847], ["Ga", 0.0, 0.5, 0.2275], ["Ga", 0.1667, 0.8333, 0.2275], ["Ga", 0.0, 0.0, 0.2275], ["Ga", 0.1667, 0.3333, 0.2275], ["Ga", 0.3333, 0.6667, 0.2275], ["Ga", 0.3333, 0.1667, 0.2275], ["Ga", 0.5, 0.5, 0.2275], ["Ga", 0.6667, 0.8333, 0.2275], ["Ga", 0.5, 0.0, 0.2275], ["Ga", 0.6667, 0.3333, 0.2275], ["Ga", 0.8333, 0.6667, 0.2275], ["Ga", 0.8333, 0.1667, 0.2275], ["N", 0.1667, 0.6667, 0.2415], ["N", 0.3333, 1.0, 0.2415], ["N", 0.1667, 0.1667, 0.2415], ["N", 0.3333, 0.5, 0.2415], ["N", 0.5, 0.8333, 0.2415], ["N", 0.5, 0.3333, 0.2415], ["N", 0.6667, 0.6667, 0.2415], ["N", 0.8333, 1.0, 0.2415], ["N", 0.6667, 0.1667, 0.2415], ["N", 0.8333, 0.5, 0.2415], ["N", 0.0, 0.8333, 0.2415], ["N", 1.0, 0.3333, 0.2415], ["H", 0.3333, 1.0, 0.2639], ["H", 0.1667, 0.1667, 0.2639], ["H", 0.3333, 0.5, 0.2639], ["H", 0.5, 0.8333, 0.2639], ["H", 0.6667, 0.6667, 0.2639], ["H", 0.6667, 0.1667, 0.2639], ["H", 0.8333, 0.5, 0.2639], ["H", 0.0, 0.8333, 0.2639], ["H", 1.0, 0.3333, 0.2639], ["N", 0.1371, 0.8104, 0.6563], ["Ti", 0.5165, 0.845, 0.6736], ["O", 0.3163, 0.8383, 0.8996], ["O", 0.8358, 0.316, 0.9169], ["O", 0.0435, 0.7472, 0.7043], ["O", 0.2936, 0.0512, 0.875], ["O", 0.9015, 0.5376, 0.7481], ["O", 0.1937, 0.7574, 0.7783], ["O", 0.706, 0.5959, 0.8497], ["O", 0.7937, 0.9389, 0.7429], ["O", 0.7266, 0.5234, 0.7], ["N", 0.7456, 0.7431, 0.9144], ["O", 0.621, 0.4354, 0.7981], ["Ti", 0.3479, 0.3512, 0.9391], ["O", 0.1407, 0.3548, 0.7069], ["Ti", 0.2111, 0.1664, 0.8087], ["O", 0.7976, 0.2263, 0.8563], ["O", 0.6292, 0.7921, 0.6544], ["Ti", 0.2387, 0.6366, 0.8001], ["O", 0.8342, 0.3381, 0.6996], ["O", 0.378, 0.4111, 0.858], ["Ti", 0.1852, 0.5063, 0.9403], ["O", 0.2593, 0.7363, 0.8339], ["O", 0.6922, 0.3341, 0.9607], ["Ti", 0.1067, 0.8601, 0.8037], ["Ti", 0.5419, 0.4432, 0.8391], ["Ti", 0.8654, 0.8415, 0.7686], ["O", 0.1339, 0.214, 0.7767], ["O", 0.494, 0.495, 0.6584], ["N", 0.7164, 0.013, 0.9037], ["O", 0.876, 0.5718, 0.9085], ["Ti", 0.4651, 0.2033, 0.8851], ["Ti", 0.0899, 0.99, 0.8717], ["O", 0.3895, 0.5414, 0.7087], ["B", 0.4941, 0.3495, 0.7848], ["O", 0.8938, 0.9254, 0.8642], ["O", 0.0661, 0.343, 0.872], ["Ti", 0.2342, 0.5423, 0.7232], ["O", 0.1098, 0.5486, 0.9091], ["Ti", 0.3083, 0.3849, 0.6843], ["N", 0.0864, 0.8367, 0.8502], ["Ti", 0.2125, 0.3138, 0.8792], ["O", 0.8943, 0.2223, 0.7551], ["Ti", 0.1511, 0.0163, 0.9393], ["O", 0.899, 0.1586, 0.8077], ["O", 0.1906, 0.5015, 0.7618], ["Ti", 0.0541, 0.3174, 0.7765], ["Ti", 0.8938, 0.7308, 0.9259], ["N", 0.4902, 0.5028, 0.957], ["Ti", 0.6752, 0.1946, 0.675], ["N", 0.9297, 0.6612, 0.8083], ["Ti", 0.6483, 0.0715, 0.8696], ["O", 0.1194, 0.982, 0.6899], ["O", 0.8095, 0.1403, 0.9616], ["Ti", 0.7684, 0.0584, 0.7738], ["O", 0.0093, 0.484, 0.9622], ["O", 0.1037, 0.4373, 0.8115], ["O", 0.1615, 0.1544, 0.9044], ["O", 0.4217, 0.7114, 0.7977], ["B", 0.093, 0.8515, 0.6817], ["O", 0.572, 0.1383, 0.9013], ["O", 0.2727, 0.7353, 0.7176], ["O", 0.6092, 0.8989, 0.7101], ["Ti", 0.5197, 0.8895, 0.8191], ["Ti", 0.3396, 0.8479, 0.9391], ["O", 0.0384, 0.8516, 0.7601], ["Ti", 0.8821, 0.5192, 0.7097], ["O", 0.6023, 0.0199, 0.7881], ["O", 0.5233, 0.735, 0.9004], ["N", 0.8531, 0.2032, 0.6578], ["O", 0.562, 0.305, 0.8533], ["O", 0.1836, 0.3548, 0.9614], ["Ti", 0.9042, 0.6519, 0.8478], ["N", 0.3178, 0.6765, 0.9564], ["O", 0.6511, 0.309, 0.6526], ["Ti", 0.2899, 0.8762, 0.8621], ["O", 0.7562, 0.6653, 0.7667], ["Ti", 0.8494, 0.4587, 0.9426], ["O", 0.1328, 0.1522, 0.8466], ["O", 0.5577, 0.1761, 0.7082], ["N", 0.5473, 0.0087, 0.6567], ["O", 0.8109, 0.6844, 0.6528], ["Ti", 0.9154, 0.356, 0.8278], ["B", 0.2282, 0.106, 0.6781], ["Ti", 0.9663, 0.4229, 0.8875], ["O", 0.2465, 0.1122, 0.6491], ["O", 0.2801, 0.4392, 0.9122], ["N", 0.9388, 0.5019, 0.8533], ["O", 0.4473, 0.3154, 0.9097], ["Ti", 0.8106, 0.5301, 0.7825], ["O", 0.3909, 0.3308, 0.8047], ["Ti", 0.6995, 0.8505, 0.8864], ["O", 0.7263, 0.7655, 0.7068], ["Ti", 0.5704, 0.681, 0.935], ["O", 0.637, 0.8129, 0.9616], ["N", 0.6689, 0.9223, 0.846], ["Ti", 0.6957, 0.1212, 0.933], ["Ti", 0.9982, 0.35, 0.6777], ["O", 0.0694, 0.5259, 0.704], ["O", 0.3003, 0.1778, 0.9597], ["O", 0.7505, 0.8954, 0.7946], ["Ti", 0.8588, 0.988, 0.8279], ["O", 0.0034, 0.9724, 0.9606], ["N", 0.2028, 0.8821, 0.9557], ["Ti", 0.1754, 0.817, 0.7401], ["O", 0.8575, 0.6355, 0.9616], ["O", 0.8368, 0.3778, 0.7966], ["B", 0.7067, 0.8661, 0.7188], ["O", 0.5089, 0.9966, 0.9562], ["Ti", 0.1726, 0.6785, 0.6753], ["Ti", 0.6725, 0.6301, 0.6778], ["O", 0.1722, 0.3477, 0.6545], ["N", 0.4744, 0.9883, 0.8466], ["O", 0.9799, 0.9403, 0.8056], ["N", 0.2568, 0.0353, 0.8039], ["N", 0.3158, 0.2245, 0.6973], ["O", 0.4752, 0.2969, 0.7578], ["N", 0.3327, 0.6989, 0.6582], ["Ti", 0.4191, 0.1784, 0.7256], ["O", 0.0477, 0.8866, 0.9079], ["O", 0.3037, 0.9925, 0.7354], ["O", 0.0307, 0.5082, 0.6531]]}, "definitions": "The barrier for holes is the channel's valence edge less the insulator's, and that for electrons is the insulator's conduction edge less the channel's. By our own rule, the glass's valence edge passes over one filled level for every 20 anions, which in oxides usually puts it 0.2 to 0.7 eV under the highest, and with nitrogen can put it further. Its conduction edge passes over up to as many empty levels that are spread over fewer than ten atoms.", "run_times": ["r²SCAN and HSE06 on the channel's crystal (4 atoms): 11 s on 16 vCPUs (Intel Xeon).", "melt, quench and vibrations of the glass with PET-MAD, 6 runs (108 atoms): 2,023 to 2,277 s each on 4 vCPUs (AMD EPYC).", "r²SCAN relaxation of the glass in the DFT code, 6 runs (108 atoms): 264 to 528 s each on 16 vCPUs (Intel Xeon).", "levels of the glass in the DFT code, once with HSE06 and twice with dielectric-dependent PBE0, 6 runs (108 atoms): 403 to 720 s each on 16 vCPUs (Intel Xeon).", "melt and quench of the insulator on the channel with PET-MAD, 10 runs (290 atoms): 807 to 1,918 s each on 16 vCPUs (AMD EPYC, Intel Xeon).", "r²SCAN relaxation of the stack in the DFT code, 10 runs (380 atoms): 521 to 1,030 s each on 16 vCPUs (Intel Xeon)."]}